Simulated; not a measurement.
{"formula": "KAuTe", "space_group": "P6_3/mmc", "property": "Bader charges", "method": {"name": "r²SCAN+rVV10, with Bader's analysis of the density", "program": "our DFT code", "known_error": "In our tests on over 100 crystals, our DFT code's and VASP's mean charges of an element differed by 0.01 e in the median, and by about 0.3 e at most, in perchlorates, where our DFT code's match a calculation with all the electrons."}, "notes": ["A Bader charge is not an oxidation state: in a salt it's usually smaller, and in an alloy it also counts how the atoms share the space.", "Our own script averages the atoms' charges, and gives any maximum of the density on a bond between two like atoms of a non-metal or metalloid to those atoms.", "Electrons between the atoms, as in an electride, count as an atom's unless the density has a maximum there.", "The values leave out spin–orbit coupling."], "caution": "The crystal's structure or ground state is in some doubt; see the notes after the results.", "values": {"mean_charges_e": {"K": 0.8, "Au": -0.44, "Te": -0.36}, "mean_basin_volumes_Å3": {"K": 20.9, "Au": 31.8, "Te": 38.4}}, "structure": {"cell": {"a": 4.696, "c": 9.538}, "sites": [["K", "2a", 0, 0, 0], ["Au", "2c", "1/3", "2/3", 0.25], ["Te", "2d", "1/3", "2/3", 0.75]], "relaxed_in": "r²SCAN+rVV10", "starting_structure": "a measured one from the Crystallography Open Database"}, "ground_state": {"method": "r²SCAN+rVV10", "program": "our DFT code", "energy_above_hull_meV_per_atom": 0, "magnetic_order": "none"}, "notes_on_the_results": {"notes": ["The remaining notes are on the crystal's structure and ground state.", "The ground state's bands, in r²SCAN+rVV10, touch or overlap only slightly, and that functional can close a real gap."]}, "run_times": {"this_property": ["Our DFT code, r²SCAN+rVV10 single point with Bader charges (6 atoms, 726 k-points): 20 s on 4 vCPUs (AMD EPYC)."]}}